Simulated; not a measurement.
{"formula": "Zn2InGaO5", "space_group": "P6_3/mmc", "property": "band gap", "method": {"name": "HSE06, without phonons or spin–orbit coupling, but for the values that name the coupling", "program": "dft", "known_error": "In our tests on 31 oxides and halides of Zn, Cd, Ga, In, Ge, Sn or Sb, HSE06's gap was nearly always narrower than the measured one, by 0.55 eV on average."}, "values": {"band_gap_eV": 3.06, "gap_type": "direct", "valence_top_at": "Γ", "conduction_bottom_at": "Γ", "least_direct_gap_eV": 3.06, "band_gap_with_spin_orbit_eV": 3.04}, "measured": ["Measured: band gap 3.16 eV (powder, diffuse reflectance).", "Measured: band gap 3.23 eV (powder, optical gap)."], "structure": {"cell": {"a": 3.3, "c": 22.371}, "sites": [["Zn", "4f", "1/3", "2/3", 0.1357], ["In", "2a", 0, 0, 0], ["Ga", "2b", 0, 0, 0.25], ["O", "2c", "1/3", "2/3", 0.25], ["O", "4e", 0, 0, 0.1623], ["O", "4f", "1/3", "2/3", 0.0482]], "relaxed_in": "r²SCAN", "starting_structure": "a calculated one from the Materials Project"}, "ground_state": {"method": "r²SCAN", "program": "dft", "energy_above_hull_meV_per_atom": 16, "band_gap_eV": 1.82, "magnetic_order": "none"}, "notes_on_the_results": {"notes": ["The gap with spin–orbit coupling is HSE06's, less the 0.02 eV that the coupling takes from the gap in r²SCAN on this structure."]}, "run_times": {"this_property": ["HSE06 single point with band energies (18 atoms, 49 k-points, bands at 3 k-points): 55 s on 16 vCPUs (AMD EPYC).", "r²SCAN+SOC single point with band energies (18 atoms, 49 k-points, with a search for the band edges): 57 s on 16 vCPUs (AMD EPYC).", "Together these used 30 vCPU-minutes.", "Of these, the runs added for a study of the band edges with spin–orbit coupling used 15 vCPU-minutes."]}}